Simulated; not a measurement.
{"formula": "Pd5HgSe", "space_group": "P4/mmm", "property": "surface energy and work function", "of": {"face": "(1 0 0)", "terminations": ["Pd3Se, with Pd2Hg at 2.02 Å beneath it as cut", "Pd2Hg, with Pd3Se at 2.02 Å beneath it as cut"]}, "method": {"name": "r²SCAN on a slab", "program": "dft", "known_error": "In our r²SCAN tests, work functions were 0.2 eV too low on average and up to 0.7 (37 faces of 16 crystals), and five elements' mean surface energies within 21% of measurement; compounds' are untested."}, "notes": ["The surface stress is rough: in our test on one face of a metal, it went from 0.8 to 1.9 N/m with the mesh and the thickness.", "The cut breaks 20.9 Pd–Pd (2.86 Å), 13.9 Pd–Hg (2.86 Å) and 7.0 Pd–Se (2.53 Å) bonds per nm², for the two new faces together.", "The slab's two sides differ, so its energy and stress are their means, and any pair of numbers is in the order of the terminations.", "The slab is bare and stoichiometric. A learned potential (PET-OMat) chose its cut and starting positions, from which r²SCAN relaxed it, with its middle held. A reconstruction may have been missed, and no other thickness was tried.", "The values leave out spin–orbit coupling."], "values": {"mean_surface_energy_J_per_m2": 1.15, "work_function_eV": [4.87, 4.64], "mean_tensile_surface_stress_averaged_over_directions_N_per_m": 1.3, "outer_atoms_move_out_from_slab_middle_A": [{"Pd": -0.1, "Se": 0.04}, {"Pd": -0.11, "Hg": 0.14}]}, "structure": {"cell": {"a": 4.041, "c": 7.104}, "sites": [["Pd", "1a", 0, 0, 0], ["Pd", "4i", 0, 0.5, 0.2859], ["Hg", "1c", 0.5, 0.5, 0], ["Se", "1b", 0, 0, 0.5]], "relaxed_in": "r²SCAN", "starting_structure": "a calculated one from the Materials Project", "slab": {"atoms": 28, "thickness_A": 16.2, "surface_cell": {"a": 4.04, "b": 7.1, "gamma": 90.0}}}, "ground_state": {"method": "r²SCAN", "program": "dft", "energy_above_hull_meV_per_atom": 0, "magnetic_order": "none"}, "notes_on_the_results": {"notes": ["Another cut of this face gives 1.16 J/m²."]}, "run_times": {"this_property": ["The learned potential PET-OMat, first guess at the structure, which DFT may not use (7 atoms): 10 s on 4 vCPUs (Intel Xeon).", "The learned potential PET-OMat, screening and relaxations of candidate slabs, 3 runs (at most 112 atoms): from 57 s (1 face) to 2.3 min (13 faces) on 16 vCPUs, summing to 4.2 min.", "r²SCAN relaxation in a fixed cell, 5 runs (cell with vacuum): from 16 s (28 atoms, 49 k-points, 4 steps) to 2.5 min (56 atoms, 25 k-points, 5 steps) on 16 vCPUs, summing to 6.7 min.", "r²SCAN single point, 8 runs: from 27 s (14 atoms, 10×10×10 k-mesh) to 1.7 min (28 atoms, 98 k-points, cell with vacuum) on 16 vCPUs, summing to 8.4 min.", "r²SCAN single point, 2 runs (7 atoms): 67 s (1,904 k-points) and 99 s (1,862 k-points) on 4 vCPUs (Intel Xeon).", "Together these used 5.3 vCPU-hours.", "These runs were for 5 cuts of its faces together."]}}